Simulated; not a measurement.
{"what": "Decomposition of Al(CH3)Cl2 in the gas", "formula": "AlCH3Cl2", "about": "The first step by which one uncharged molecule falls into two, in the gas, which competes with atomic layer deposition. Routes of several steps, chains of radicals, reactions between molecules and those on surfaces weren't searched, and any of them can be far faster. The molecule is a precursor, a co-reactant or a possible by-product of a cycle that deposits a conductor, and may never have been made. Formulas show which atoms are joined, and no multiple bonds.", "method": {"program": "The DFT code, in Gaussian basis sets, with all electrons and scalar relativity (X2C), but for the values that are marked as in plane waves.", "search": "The learned potential OrbMol-v2 searched each species' shapes, conformers and spins. It also ranked the breaking of every bond outside a ring, and the usual eliminations, in which an atom or group moves through a ring of up to six to another that then leaves. It sought the saddles of up to six with low products. DFT followed the loss of each ligand from a metal, and what the potential found likeliest of the rest. Retro-ene steps, those that break two bonds of a ring, and most within one alkyl group weren't searched.", "structures": "The lowest few forms of each low spin, and the saddles, were relaxed in PBE0-D3(BJ), which also gave the harmonic vibrations. That used x2c-TZVPPall on C and H, and the energies' basis on other atoms.", "energies": "Single points on those structures, each with a search for lower electronic states, in x2c-TZVPPall (quadruple zeta from K on) with added diffuse functions, and with no counterpoise correction. Open shells are unrestricted, and so is a singlet where that lowers it. Each species has the spin that is lowest in ωB97M-V, which is the main method, and a saddle has the molecule's. ωB97M(2) is a double hybrid, which can fail badly for a partly filled d shell.", "CCSD(T)": "On restricted Hartree–Fock orbitals, in x2c-TZVPPall, plus MP2's change on going to x2c-QZVPPall with added diffuse functions. Hf to Hg instead have cc-pwCVTZ-PP and cc-pwCVQZ-PP, with core potentials. The valence is correlated, with any shells just under it. It isn't extrapolated to a complete basis.", "plane_waves": "Four functionals that are used on metals' surfaces are shown for comparison, and enter no rate. They are PAW single points on the same structures and spins, with 10 Å or more between periodic images, and cutoffs centred on 510 or 570 eV. RPBE has no dispersion, and optB88-vdW is close kin to rev-vdW-DF2, so their agreement shows little.", "thermal_terms": "An ideal gas of rigid rotors with unscaled harmonic vibrations, in one conformer. The entropy of modes under about 100 cm⁻¹ is damped by Grimme's formula. All the methods share these terms, and the spin–orbit shift.", "charges_and_bond_orders": "Intrinsic charges come from the DFT code's own form of intrinsic atomic orbitals, and bond orders are Wiberg–Mayer indices in similar orbitals.", "rates": "A channel with a saddle has transition-state theory's rate, with no tunnelling. One without is a rough ceiling, as no path was calculated: the equilibrium constant, times the rate at which its products would rejoin at every collision of hard spheres 5 Å across. That ceiling and kT/h cap every channel. A barrier to rejoining, a change of spin or the need to line up can make the real rate lower by powers of ten. Each is then slowed to 100 Pa of N2 by Lindemann and Hinshelwood's formula, with strong collisions and harmonic states. They're forward rates alone, and an error of 10 kJ/mol changes one 8-fold at 300 °C. The shared entropies' error can be tenfold too, and isn't in the spread."}, "check_against_measurements": "On 36 measured main-group bond enthalpies (nearly all to H, halogens or alkyls, and none of them to Ga or In), ωB97M-V is off by a mean of 10 kJ/mol (3.1%), and passes the marks that were set beforehand. A check on 9 measured activation energies (of β-hydride elimination from alkyls of B, Al and Ga, and of the decay of SiH4, Si2H6 and GeH4) missed its marks, as only 5 gave a saddle in PBE0. With ωB97M-V added for such saddles, 9 of the same cases give one, and ωB97M-V is off by a mean of 10 kJ/mol (6.3%), and most on Si2H6, whose saddle lies under its products. Its changes between like molecules are 83% off, and too few are clear for a verdict. Those had too few cases like this molecule's fastest channel to check it. Against 5 measured rates of silanes' and aluminium alkyls' eliminations at high pressure, the rates were off by a mean factor of 18.1 in ωB97M-V, 19.8 in PBE0-D3(BJ) and 86.0 in r²SCAN-D4. As free-energy barriers, in ωB97M-V, 8 differences between them of over 0.2 eV (0.68 on average) were 29% off, and 100% had the right sign. So ωB97M-V missed our pass mark (tenfold, with differences under 50% off and 85% right in sign). No transition metal's rate was checked, nor the slowing at low pressure.", "searched": {"starts_of_the_molecule": 28, "channels_ranked_by_the_learned_potential": 6, "saddles_sought": 1, "saddles_that_it_found": 1}, "doubts": ["Some of these results are doubtful; see the notes after them."], "channels": [{"reaction": "Al(CH3)Cl2 → AlCl2 + CH3", "how": "a ligand leaves the metal", "products_less_the_molecule": {"enthalpy_at_298_K_kJ_per_mol": {"ωB97M-V": 359.0, "PBE0-D3(BJ)": 336.8, "r²SCAN-D4": 323.3, "ωB97M(2)": 353.5, "CCSD(T)": 348.4}, "agreement": "They agree on its sign, and span 36 kJ/mol, or 10% of ωB97M-V's.", "the_same_in_plane_waves": {"rev-vdW-DF2": 329.9, "r²SCAN+rVV10": 323.4, "optB88-vdW": 327.0, "RPBE": 308.5}, "PBE0-D3(BJ)_entropy_at_298_K_and_1_bar_J_per_mol_K": 144}, "ceiling_on_the_forward_rate_at_300_°C": {"log10_per_s_in_100_Pa_of_N2": {"ωB97M-V": -15.2, "PBE0-D3(BJ)": -13.3, "r²SCAN-D4": -12.2, "ωB97M(2)": -14.8, "CCSD(T)": -14.3}, "in_ωB97M-V": {"at_high_pressure": {"log10_per_s": -15.1, "Arrhenius_energy_kJ_per_mol": 359, "log10_of_the_prefactor_per_s": 17.6}, "log10_of_the_share_of_10_Pa_of_this_reactant_that_this_step_alone_would_split_at_equilibrium": -10.5}}}, {"reaction": "Al(CH3)Cl2 → AlCl + CH3Cl", "how": "Cl and C join and leave the same Al", "products_less_the_molecule": {"enthalpy_at_298_K_kJ_per_mol": {"ωB97M-V": 284.4, "PBE0-D3(BJ)": 292.6, "r²SCAN-D4": 315.1, "ωB97M(2)": 285.8, "CCSD(T)": 291.3}, "agreement": "They agree on its sign, and span 31 kJ/mol, or 11% of ωB97M-V's.", "the_same_in_plane_waves": {"rev-vdW-DF2": 268.1, "r²SCAN+rVV10": 315.2, "optB88-vdW": 271.9, "RPBE": 260.9}, "PBE0-D3(BJ)_entropy_at_298_K_and_1_bar_J_per_mol_K": 122}, "saddle": {"notes": "It's the lowest of 32 tries with the learned potential, refined in PBE0-D3(BJ). It was followed downhill to both sides in PBE0-D3(BJ).", "over_the_molecule": {"enthalpy_at_298_K_kJ_per_mol": {"ωB97M-V": 433.0, "PBE0-D3(BJ)": 417.5, "r²SCAN-D4": 415.6, "ωB97M(2)": 438.9, "CCSD(T)": 434.9}, "agreement": "They agree on its sign, and span 23 kJ/mol, or 5% of ωB97M-V's.", "the_same_in_plane_waves": {"rev-vdW-DF2": 376.0, "r²SCAN+rVV10": 414.1, "optB88-vdW": 376.9, "RPBE": 382.3}, "PBE0-D3(BJ)_entropy_at_298_K_and_1_bar_J_per_mol_K": 7}, "in_PBE0-D3(BJ)": {"imaginary_wavenumber_cm⁻¹": 766, "breaking": [{"bond": "Al–Cl", "length_Å": 2.302, "PBE0_order": 0.69}, {"bond": "Al–C", "length_Å": 2.714, "PBE0_order": 0.39}], "forming": [{"bond": "C–Cl", "length_Å": 2.255, "PBE0_order": 0.5}], "atoms_Å": "Al 0.000 0.000 0.000; C -2.364 -1.189 0.605; H -3.243 -1.576 0.113; H -2.526 -0.392 1.317; H -1.609 -1.929 0.843; Cl -1.833 -0.241 -1.371; Cl 1.225 -1.672 -0.573"}}, "forward_rate_at_300_°C": {"log10_per_s_in_100_Pa_of_N2": {"ωB97M-V": -26.1, "PBE0-D3(BJ)": -24.6, "r²SCAN-D4": -24.5, "ωB97M(2)": -26.6, "CCSD(T)": -26.2}, "in_ωB97M-V": {"at_high_pressure": {"log10_per_s": -26.1, "Arrhenius_energy_kJ_per_mol": 437, "log10_of_the_prefactor_per_s": 13.7}, "log10_of_the_share_of_10_Pa_of_this_reactant_that_this_step_alone_would_split_at_equilibrium": -7.8}}}, {"reaction": "Al(CH3)Cl2 → Al(CH3)Cl + Cl", "how": "a ligand leaves the metal", "products_less_the_molecule": {"enthalpy_at_298_K_kJ_per_mol": {"ωB97M-V": 503.8, "PBE0-D3(BJ)": 483.7, "r²SCAN-D4": 488.6, "ωB97M(2)": 496.5, "CCSD(T)": 493.6}, "agreement": "They agree on its sign, and span 20 kJ/mol, or 4% of ωB97M-V's.", "the_same_in_plane_waves": {"rev-vdW-DF2": 476.7, "r²SCAN+rVV10": 489.4, "optB88-vdW": 474.3, "RPBE": 455.6}, "spin–orbit_shift_within_those_kJ_per_mol (only degenerate radicals' and atoms' first-order lowering)": -3.7, "PBE0-D3(BJ)_entropy_at_298_K_and_1_bar_J_per_mol_K": 131}, "ceiling_on_the_forward_rate_at_300_°C": {"log10_per_s_in_100_Pa_of_N2": {"ωB97M-V": -29.2, "PBE0-D3(BJ)": -27.3, "r²SCAN-D4": -27.8, "ωB97M(2)": -28.5, "CCSD(T)": -28.2}, "in_ωB97M-V": {"at_high_pressure": {"log10_per_s": -29.2, "Arrhenius_energy_kJ_per_mol": 503, "log10_of_the_prefactor_per_s": 16.6}, "log10_of_the_share_of_10_Pa_of_this_reactant_that_this_step_alone_would_split_at_equilibrium": -17.5}}}], "these_channels_together": {"conditions": "10 Pa of the vapour in 100 Pa of N2. In ωB97M-V at 300 °C the fastest is Al(CH3)Cl2 → AlCl2 + CH3, which has only a ceiling. It's for single molecules, with no oligomer counted.", "fastest_of_them_at_300_°C": "the same in every method", "log10_of_the_ceiling_on_the_forward_rate_per_s": {"100 °C": {"ωB97M-V": -32.6, "PBE0-D3(BJ)": -29.5, "r²SCAN-D4": -27.7, "ωB97M(2)": -31.9, "CCSD(T)": -31.2}, "200 °C": {"ωB97M-V": -22.0, "PBE0-D3(BJ)": -19.7, "r²SCAN-D4": -18.2, "ωB97M(2)": -21.5, "CCSD(T)": -20.9}, "300 °C": {"ωB97M-V": -15.2, "PBE0-D3(BJ)": -13.3, "r²SCAN-D4": -12.2, "ωB97M(2)": -14.8, "CCSD(T)": -14.3}, "400 °C": {"ωB97M-V": -10.6, "PBE0-D3(BJ)": -9.1, "r²SCAN-D4": -8.2, "ωB97M(2)": -10.2, "CCSD(T)": -9.9}}, "spread_across_methods_in_powers_of_ten": {"100 °C": 5.0, "200 °C": 3.8, "300 °C": 3.0, "400 °C": 2.4}, "°C_at_which_the_ceiling_on_the_forward_rate_reaches_0.01_per_s": {"ωB97M-V": 760, "PBE0-D3(BJ)": 700, "r²SCAN-D4": 665, "ωB97M(2)": 745, "CCSD(T)": 730}, "°C_at_which_Al(CH3)Cl2 → AlCl2 + CH3_alone_would_split_1%_of_10_Pa_of_its_reactant_at_equilibrium": {"ωB97M-V": "over 800", "PBE0-D3(BJ)": "over 800", "r²SCAN-D4": "over 800", "ωB97M(2)": "over 800", "CCSD(T)": "over 800"}}, "species": [{"species": "Al(CH3)Cl2", "spin_in_ωB97M-V": "singlet", "in_PBE0-D3(BJ)": {"ligands": [{"ligand": "CH3", "count": 1, "distances_Å": {"Al–C": [1.927]}, "summed_bond_order": 0.84, "intrinsic_charge_e": -0.35}, {"ligand": "Cl", "count": 2, "distances_Å": {"Al–Cl": [2.09]}, "summed_bond_order": 0.95, "intrinsic_charge_e": -0.37}], "centre's_charge_e": {"intrinsic": 1.09, "Bader": 2.35}, "dipole_moment_D": 2.05, "highest_filled_level_eV": -8.89, "orbital_gap_eV": 7.95, "zero_point_energy_kJ_per_mol": 101.7, "entropy_at_298_K_J_per_mol_K": 341, "atoms_Å": "Al 0.000 0.000 0.000; C -1.250 -0.469 1.389; H -1.910 -1.269 1.043; H -1.883 0.382 1.645; H -0.740 -0.816 2.289; Cl -0.608 1.071 -1.688; Cl 2.016 -0.542 0.087"}}, {"species": "AlCl2", "spin_in_ωB97M-V": "doublet", "in_PBE0-D3(BJ)": {"ligands": [{"ligand": "Cl", "count": 2, "distances_Å": {"Al–Cl": [2.101]}, "summed_bond_order": 1.0, "intrinsic_charge_e": -0.36}], "centre's_charge_e": {"intrinsic": 0.72, "Bader": 1.63}, "atoms_Å": "Al 0.000 0.000 0.000; Cl 0.982 0.994 1.569; Cl 0.280 -2.070 -0.223"}}, {"species": "CH3", "spin_in_ωB97M-V": "doublet", "in_PBE0-D3(BJ)": {"bond_lengths_Å": {"C–H": [1.08]}, "atoms_Å": "C 0.000 0.000 0.000; H 0.208 0.568 0.894; H -0.318 -1.029 0.076; H 0.110 0.460 -0.970"}}, {"species": "Al(CH3)Cl", "spin_in_ωB97M-V": "doublet", "in_PBE0-D3(BJ)": {"ligands": [{"ligand": "CH3", "count": 1, "distances_Å": {"Al–C": [1.962]}, "summed_bond_order": 0.88, "intrinsic_charge_e": -0.34}, {"ligand": "Cl", "count": 1, "distances_Å": {"Al–Cl": [2.122]}, "summed_bond_order": 0.99, "intrinsic_charge_e": -0.39}], "centre's_charge_e": {"intrinsic": 0.73, "Bader": 1.53}, "atoms_Å": "Al 0.000 0.000 0.000; C -0.982 -0.572 1.599; H -0.398 -0.479 2.515; H -1.286 -1.615 1.474; H -1.889 0.033 1.691; Cl -1.047 -0.148 -1.840"}}, {"species": "Cl", "spin_in_ωB97M-V": "doublet"}, {"species": "AlCl", "spin_in_ωB97M-V": "singlet", "in_PBE0-D3(BJ)": {"ligands": [{"ligand": "Cl", "count": 1, "distances_Å": {"Al–Cl": [2.147]}, "summed_bond_order": 1.04, "intrinsic_charge_e": -0.4}], "centre's_charge_e": {"intrinsic": 0.4, "Bader": 0.85}, "atoms_Å": "Al 0.000 0.000 0.000; Cl 1.008 1.030 1.591"}}, {"species": "CH3Cl", "spin_in_ωB97M-V": "singlet", "in_PBE0-D3(BJ)": {"bond_lengths_Å": {"C–H": [1.09], "C–Cl": [1.77]}, "atoms_Å": "C 0.000 0.000 0.000; H 0.423 0.991 0.134; H -1.004 0.070 -0.408; H 0.633 -0.596 -0.652; Cl -0.089 -0.795 1.583"}}], "relaxed_again_in_plane_waves": {"method": "From the same search, relaxed in rev-vdW-DF2 with the spin held, and with vibrations by finite differences. Its entropy is harmonic, at 1 bar, with softer modes raised to 50 cm⁻¹.", "species": [{"species": "Al(CH3)Cl2", "in_rev-vdW-DF2": {"spin": "singlet", "entropy_at_298_K_J_per_mol_K": 341, "wavenumbers_cm⁻¹_(imaginary_as_negative)": "-31 147 150 179 404 550 654 680 708 1192 1401 1402 2948 3018 3041"}}]}, "notes_on_the_results": {"doubts": ["The DFT code warned of the saddle of Al(CH3)Cl2 → AlCl + CH3Cl in ωB97M-V (changed spin), so that method's value is less sure.", "The DFT code warned of the saddle of Al(CH3)Cl2 → AlCl + CH3Cl in ωB97M(2) (changed spin), so that method's value is less sure.", "The DFT code warned of the saddle of Al(CH3)Cl2 → AlCl + CH3Cl in r²SCAN-D4 (changed spin), so that method's value is less sure."]}, "run_times": ["search over shapes, conformers and spins, with the learned potential OrbMol-v2, 6 runs (2 to 7 atoms): 11 to 29 s each on 4 vCPUs (AMD EPYC).", "rev-vdW-DF2 relaxations and vibrations in plane waves, in the DFT code (7 atoms): 583 s on 8 vCPUs (AMD EPYC).", "single points in four functionals in plane waves, in the DFT code, 9 runs (1 to 7 atoms): 64 to 504 s each on 8 vCPUs (AMD EPYC, Intel Xeon).", "PBE0-D3(BJ) relaxations and vibrations, in the DFT code, 7 runs (1 to 7 atoms): 5 to 67 s each on 4 vCPUs (AMD EPYC).", "single points in four functionals, with PBE0's charges and bond orders, in the DFT code, 8 runs (1 to 7 atoms): 4 to 109 s each on 4 vCPUs (AMD EPYC).", "survey of the ways to fall apart, with the learned potential OrbMol-v2 (7 atoms): 22 s on 4 vCPUs (Intel Xeon).", "CCSD(T) in a triple-zeta basis, and MP2 in a quadruple-zeta one, in the DFT code, 3 runs (6 to 7 atoms): 12 to 22 s each on 8 vCPUs (AMD EPYC).", "CCSD(T) in a triple-zeta basis, and MP2 in a quadruple-zeta one, in the DFT code, 5 runs (1 to 5 atoms): 3 to 10 s each on 4 vCPUs (AMD EPYC).", "search for a saddle point, with the learned potential OrbMol-v2 (7 atoms): 201 s on 4 vCPUs (AMD EPYC).", "PBE0-D3(BJ) saddle search and vibrations, in the DFT code (7 atoms): 246 s on 4 vCPUs (AMD EPYC)."]}